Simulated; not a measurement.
{"formula": "La3FeSiS7", "space_group": "P6_3", "property": "Bader charges", "method": {"name": "r²SCAN, with Bader's analysis of the density", "program": "our DFT code", "known_error": "In our tests on over 100 crystals, our DFT code's and VASP's mean charges of an element differed by 0.01 e in the median, and by about 0.3 e at most, in perchlorates, where our DFT code's match a calculation with all the electrons."}, "notes": ["Sites are numbered by element in the order of the structure's list, and are given only where an element's atoms differ by 0.05 e or more.", "A Bader charge is not an oxidation state: in a salt it's usually smaller, and in an alloy it also counts how the atoms share the space.", "Our own script averages the atoms' charges, and gives any maximum of the density on a bond between two like atoms of a non-metal or metalloid to those atoms.", "The remaining notes are on the crystal's structure and ground state.", "r²SCAN can choose the wrong magnetic order, or give one to a crystal that really has none."], "caution": "The crystal's structure or ground state is in some doubt; see the notes after the results.", "values": {"mean_charges_e": {"La": 1.92, "Fe": 0.78, "Si": 2.71, "S": -1.32}, "charges_of_unlike_sites_e": {"S1": -1.39, "S2": -1.27, "S3": -1.35}, "mean_basin_volumes_Å3": {"La": 20.7, "Fe": 11.8, "Si": 5.4, "S": 26.9}}, "structure": {"cell": {"a": 10.297, "c": 5.836}, "sites": [["La", "6c", 0.1264, 0.3563, 0], ["Fe", "2a", 0, 0, 0.2406], ["Si", "2b", "1/3", "2/3", 0.5826], ["S", "2b", "1/3", "2/3", 0.2226], ["S", "6c", 0.0841, 0.2376, 0.4753], ["S", "6c", 0.1144, 0.5883, 0.7199]], "relaxed_in": "r²SCAN", "starting_structure": "a calculated one from the Materials Project"}, "ground_state": {"method": "r²SCAN", "program": "our DFT code", "energy_above_hull_meV_per_atom": 44, "magnetic_order": "antiferromagnetic"}, "notes_on_the_results": {"notes": ["The remaining notes are on the crystal's structure and ground state.", "Started from a learned potential's guess instead, DFT relaxes the crystal into another form, with space group P1 and 22.71 Å³ per atom, which is 7 meV per atom lower, and which the energy above the hull doesn't count.", "Without a U, the gap in r²SCAN of a compound with moments on an open d shell can be several times too narrow."]}, "run_times": {"this_property": ["Our DFT code, r²SCAN single point with Bader charges (24 atoms, 112 k-points, spin-polarised): 68 s on 16 vCPUs (AMD EPYC)."]}}